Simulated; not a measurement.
{"fragment": "SiHF3", "formula": "SiHF3", "face": "CoSi₂(111)", "about": "Part of a network of reactions for the thermal atomic layer deposition of CoSi2 on itself. The slab was cut from the crystal at rev-vdW-DF2's lattice (a = 5.349 Å), and is 10.7 Å thick, with its lowest 50% of atoms held and Si outermost. In rev-vdW-DF2 it had the lowest surface energy of 18 endings of 9 low-index faces that aren't polar, each in its smallest cell, at chemical potentials midway between those of the film's equilibria with its two neighbouring solids. In rev-vdW-DF2's tests of this slab with Cl, CO and an adatom, a finer k-mesh than the energies' moved an energy of adsorption by up to 0.02 eV (1.6%), a wider cell (where the site was the same) by 0.01 eV (1.2%), and more held layers by 0.09 eV (7.5%), where the percentages are of those energies' mean size.", "method": "Plane-wave PAW DFT. rev-vdW-DF2 made the structures and vibrations, from starts that learned potentials proposed, and r²SCAN+rVV10, optB88-vdW and RPBE are single points on those structures. optB88-vdW is close kin to rev-vdW-DF2, so their agreement shows little, and RPBE has no dispersion, so it binds large fragments too weakly. A star marks what is adsorbed. Each fragment is alone in its cell on a clean face, where a film that grows is crowded and rough. Energies are electronic, with no zero-point energy unless they say so. The slab is Co36Si72, with its lowest 54 atoms held, in a cell of 1.12 nm² by 30 Å, with a dipole correction. Its k-mesh is 2×2 shifted for structures and 3×3 shifted for energies, which are extrapolated from a Gaussian smearing of 0.2 eV. Each energy had a search for lower electronic states. rev-vdW-DF2's also tested for a magnet, and the other methods have spin only where it found one. Free molecules and solids were relaxed in rev-vdW-DF2 too, in cells and meshes of their own, and each method has one cutoff for them and the slab. Atoms count as bonded within 1.22 times the sum of their covalent radii plus 0.1 Å, and hollows of different stacking aren't told apart. Wavenumbers are with the slab held still, so by the reduced mass the stretch of a bond to one of its atoms is too low, by up to about half where that atom is much the lighter.", "search": "The learned potential PET-MAD relaxed 112 starts, which were made by bringing the free molecule down onto the face, so a form that lies behind a barrier isn't among them. It then tried 64 changes to the lowest. Another learned potential relaxed 144 more starts. DFT relaxed 5 of the proposed structures.", "known_errors": ["Against 9 binding energies of H, O and small molecules on Ru, Rh and Ir, derived from measurements, the mean absolute error was 0.33 eV (29% of the mean size) in rev-vdW-DF2, 0.49 (43%) in r²SCAN+rVV10, 0.33 (29%) in optB88-vdW and 0.29 (25%) in RPBE. In rev-vdW-DF2, all of them were too strong. RPBE's error is mostly that of NH₃ and two alkanes, which it binds too weakly or not at all. In rev-vdW-DF2, 7 differences between them of over 0.2 eV (0.61 on average) were 25% off, and 100% had the right sign. So rev-vdW-DF2 missed our pass mark (0.2 eV and 25%, with differences under 50% off and 85% right in sign). Trends between faces are barely tested. No measured case had a halogen, a precursor or a large ligand, or was on Mo or a compound.", "A random 75 early fragments were searched again, about three times as hard and from another seed. In rev-vdW-DF2 that found a state over 0.1 eV lower (3% of a mean formation energy) in 6 of them, by at most 0.8 eV. The larger ones among them had had about 50 to 65 starts on PET-MAD, where later ones have 112."], "adsorption_energy_eV": {"reaction": "SiHF3(g) → SiHF3*", "rev-vdW-DF2": -0.2, "r²SCAN+rVV10": -0.23, "optB88-vdW": -0.27, "RPBE": 0.08, "range": "0.35 eV, 179% of their mean size (0.07 eV without RPBE)", "signs": "differ, but only by RPBE's"}, "formation_energy_eV": {"reaction": "3 HF(g) + SiH4(g) → SiHF3* + 3 H2(g)", "rev-vdW-DF2": -4.11, "r²SCAN+rVV10": -4.39, "optB88-vdW": -4.34, "RPBE": -3.44, "range": "0.95 eV, 23% of their mean size (0.28 eV without RPBE)", "signs": "agree"}, "desorption": {"about": "Whole, by detailed balance with an ideal gas, assuming that every collision sticks with no barrier, on 15 sites a nm². It may react sooner. The adsorbate's atoms vibrate harmonically on a rigid slab, with imaginary modes and those under 50 cm⁻¹ raised to that, which understates the entropy of what is loosely bound.", "°C": [200, 300, 400], "rev-vdW-DF2_zero_point_change_on_adsorbing_eV": 0.02, "free_energy_of_adsorption_at_10_Pa_eV": {"rev-vdW-DF2": [0.9, 1.11, 1.32], "r²SCAN+rVV10": [0.87, 1.08, 1.29], "optB88-vdW": [0.83, 1.04, 1.25]}, "log10_rate_constant_per_s": {"rev-vdW-DF2": [13.5, 13.7, 13.7], "r²SCAN+rVV10": [13.2, 13.4, 13.5], "optB88-vdW": [12.8, 13.1, 13.2], "range": [0.7, 0.6, 0.5]}, "unbound_at_this_structure_or_too_weakly_bound_for_a_rate_in": ["RPBE"]}, "in_rev-vdW-DF2": {"bonded": "no bond to the slab", "bonds_to_the_slab_Å": "none, and the nearest contact is 3.54 Å", "own_bonds_Å": {"F1–Si2": 1.58, "Si2–H3": 1.47, "Si2–F4": 1.59, "Si2–F5": 1.59}, "bader_charge_e": -0.05, "bader_charges_e": {"F1": -0.84, "Si2": 3.15, "H3": -0.65, "F4": -0.85, "F5": -0.85}, "work_function_eV": {"clean": 5.15, "with_it": 5.34}, "largest_move_of_a_slab_atom_Å": 0.01, "wavenumbers_cm-1": "11 15 23 38 44 52 287 291 397 797 803 810 939 949 2284", "structure_Å": "F1 0.00 0.00 5.15; Si2 0.11 -0.07 3.57; H3 -1.04 0.59 2.94; F4 1.47 0.64 3.15; F5 0.19 -1.60 3.15"}, "run_times": ["a search for a fragment's poses with the learned potential PET-MAD (113 atoms): 679 s on 16 vCPUs (Intel Xeon).", "relaxations with a learned potential, and not DFT (113 atoms): 16 s on one shared H100.", "rev-vdW-DF2 relaxation of a slab, 6 runs (108 to 113 atoms): 32 to 307 s each on 16 vCPUs (AMD EPYC, Intel Xeon).", "rev-vdW-DF2 single point on a slab, with a search for lower electronic states, 3 runs (108 to 113 atoms): 27 to 471 s each on 16 vCPUs (AMD EPYC, Intel Xeon).", "r²SCAN+rVV10 single point on a slab, with a search for lower electronic states, 2 runs (108 to 113 atoms): 159 to 174 s each on 16 vCPUs (AMD EPYC).", "optB88-vdW single point on a slab, with a search for lower electronic states, 2 runs (108 to 113 atoms): 43 to 125 s each on 16 vCPUs (AMD EPYC, Intel Xeon).", "RPBE single point on a slab, with a search for lower electronic states, 2 runs (108 to 113 atoms): 38 to 39 s each on 16 vCPUs (AMD EPYC).", "rev-vdW-DF2 force constants of an adsorbate by finite differences in the DFT code (113 atoms): 1,344 s on 16 vCPUs (Intel Xeon)."]}